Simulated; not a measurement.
{"formula": "Tl3Re2NBr10", "space_group": "I4/mmm", "property": "orbital make-up of the electronic states", "method": {"name": "r²SCAN+rVV10, with Löwdin's projections of the states", "program": "our DFT code", "known_error": "In our tests on 61 crystals, our DFT code and VASP agreed within 0.05 eV on a centre and 1 point on a share nine times in ten, but another choice of orbitals often changes a share by 10 to 60% of itself, and typically moves a centre by 0.1 eV, or by 0.3 for an early metal's d and 0.7 for a metal's p."}, "notes": ["Our DFT code projects the states on free atoms' orbitals, made orthogonal by Löwdin's method, and our own script averages over energy, so counts and shares are approximate.", "A shell's centre is the mean energy of the middle 80% of its filled states, over all its element's atoms, and its marks are the means around their 10% and 90% points. Its count includes its share of the bonds, so a formally empty shell has one too.", "What a shell has below the lowest energy that is counted, as in the 2s bands of N, O and F, is left out, so its count can be short.", "Energies are from the valence-band top, and states are counted down to −12 eV, or −17 for Tl 6s. A shell may have gaps between its marks, so its centre is a mean and needn't be a level. Weight in a distant band can pull a mark far out, and the centre too.", "The shares of the highest filled and the lowest empty state are means over any states that are degenerate with them. Those within 0.3 eV can differ, since a flatter band nearby can outweigh that state.", "The rest of the states lies in shells that aren't named, such as most elements' outer s, or in no orbital, as between the atoms. Most metals' empty p shells aren't projected on, so their neighbours' counts and shares take in part of that weight.", "These states are calculated without spin–orbit coupling, which would split Br 4p, Re 5d and Tl 6p.", "The remaining notes are on the crystal's structure and ground state.", "Without a U, the gap in r²SCAN+rVV10 of a compound with moments on an open d shell can be several times too narrow.", "With spin–orbit coupling a gap in r²SCAN+rVV10 is usually too narrow, so it needn't be nearer the real one than the gap without.", "The magnetic orders were compared without spin–orbit coupling, which is strong on Re, and can change which is lowest.", "r²SCAN+rVV10 can choose the wrong magnetic order, or give one to a crystal that really has none."], "caution": "The crystal's structure or ground state is in some doubt; see the notes after the results.", "structure": {"cell": {"a": 7.311, "c": 17.854}, "sites": [["Tl", "2a", 0, 0, 0], ["Tl", "4d", 0, 0.5, 0.25], ["Re", "4e", 0, 0, 0.3994], ["N", "2b", 0, 0, 0.5], ["Br", "4e", 0, 0, 0.2523], ["Br", "16m", 0.2413, 0.2413, 0.3892]], "relaxed_in": "r²SCAN+rVV10", "starting_structure": "a calculated one, made by putting other elements into a structure from the Materials Project or the Crystallography Open Database and relaxing it with the learned potential PET-OMat"}, "values": {"filled_shells": {"Tl 6s": {"electrons_per_atom": 2.0, "centre_eV": -3.65, "lower_mark_eV": -5.3, "upper_mark_eV": -1.0}, "Tl 6p": {"electrons_per_atom": 0.6, "centre_eV": -2.36, "lower_mark_eV": -4.2, "upper_mark_eV": -0.8}, "Re 5d": {"electrons_per_atom": 5.0, "centre_eV": -3.31, "lower_mark_eV": -5.6, "upper_mark_eV": -0.2}, "N 2p": {"electrons_per_atom": 3.6, "centre_eV": -4.78, "lower_mark_eV": -6.6, "upper_mark_eV": -1.7}, "Br 4p": {"electrons_per_atom": 5.3, "centre_eV": -2.07, "lower_mark_eV": -4.4, "upper_mark_eV": -0.6}}, "shares_within_0.3_eV_of_the_valence_band_top_percent": {"Br 4p": 53, "Re 5d": 43, "Tl 6p": 2, "Tl 6s": 2, "the rest": 1}, "shares_within_0.3_eV_of_the_conduction_band_bottom_percent": {"Re 5d": 71, "Br 4p": 24, "Tl 6p": 3, "the rest": 1}, "shares_of_the_highest_filled_state_percent": {"Br 4p": 52, "Re 5d": 44, "Tl 6s": 3, "the rest": 1}, "shares_of_the_lowest_empty_state_percent": {"Re 5d": 73, "Br 4p": 19, "Tl 6p": 6, "the rest": 1}}, "ground_state": {"method": "r²SCAN+rVV10", "program": "our DFT code", "energy_above_hull_meV_per_atom": 10, "magnetic_order": "antiferromagnetic"}, "notes_on_the_results": {"notes": ["The remaining notes are on the crystal's structure and ground state.", "The ground state's band edges weren't searched for again with spin–orbit coupling, so its gap with that may be too wide."]}, "run_times": {"this_property": ["Our DFT code, r²SCAN+rVV10 single point with density of states (32 atoms, 48 k-points, 294-point k-mesh for the density of states, spin-polarised): 3.1 min on 16 vCPUs (Intel Xeon)."]}}